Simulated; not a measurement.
{"formula": "Y2ZnS4", "space_group": "Pnma", "property": "infrared spectrum", "method": {"name": "r²SCAN, from the harmonic vibrations at Γ and the Born charges", "program": "dft", "known_error": "In our tests of r²SCAN on 200 measured infrared and Raman lines of 41 crystals, half of the frequencies were within 1.6% and nine in ten within 7%, soft ones worst, but no intensity was compared with a measurement."}, "notes": ["By symmetry, the optical modes are 11Ag + 7B1g + 11B2g + 7B3g, seen in Raman spectra alone; 13B1u + 9B2u + 13B3u, seen in infrared spectra alone; and 10Au, seen in neither.", "Only a few kinds of bond are examined in naming a mode's motion, so it may also stretch others.", "The lines are at their harmonic, transverse frequencies. Stability away from Γ wasn't calculated. Intensities are areas, averaged over directions and for a mole of the formula as it's written. A relative one has the largest as 100, and is null where symmetry forbids the line. Brackets give the direction of the field that is absorbed. Only the main shares of the kinetic energy are given.", "The remaining notes are on the crystal's structure and ground state.", "The gap in r²SCAN is typically 20 to 30% too narrow, by our tests."], "caution": "The crystal's structure or ground state is in some doubt; see the notes after the results.", "values": {"infrared_active_lines": 35, "strongest_line_cm-1": 214, "its_intensity_km_per_mol": 690, "total_intensity_km_per_mol": 3477, "highest_polar_longitudinal_frequency_cm-1": 377, "lines": [{"frequency_cm-1": 48, "symmetry": "Au", "relative_intensity": null, "raman_active": false, "kinetic_energy": "Y 60%, S 30%"}, {"frequency_cm-1": 60, "symmetry": "B3g", "relative_intensity": null, "raman_active": true, "kinetic_energy": "Y 59%, S 21%, Zn 20%"}, {"frequency_cm-1": 60, "symmetry": "B3u (∥ a)", "relative_intensity": 0, "raman_active": false, "kinetic_energy": "Y 48%, S 29%, Zn 23%"}, {"frequency_cm-1": 66, "symmetry": "B2u (∥ b)", "relative_intensity": 0, "raman_active": false, "kinetic_energy": "Y 64%, S 25%"}, {"frequency_cm-1": 68, "symmetry": "Au", "relative_intensity": null, "raman_active": false, "kinetic_energy": "Y 39%, Zn 34%, S 27%"}, {"frequency_cm-1": 70, "symmetry": "Ag", "relative_intensity": null, "raman_active": true, "kinetic_energy": "Y 70%, S 23%"}, {"frequency_cm-1": 80, "symmetry": "B2g", "relative_intensity": null, "raman_active": true, "kinetic_energy": "Zn 64%, S 21%, Y 16%"}, {"frequency_cm-1": 81, "symmetry": "B1u (∥ c)", "relative_intensity": 0, "raman_active": false, "kinetic_energy": "Zn 60%, S 22%, Y 18%"}, {"frequency_cm-1": 81, "symmetry": "B2u (∥ b)", "relative_intensity": 0, "raman_active": false, "kinetic_energy": "Y 72%, S 19%"}, {"frequency_cm-1": 81, "symmetry": "Au", "relative_intensity": null, "raman_active": false, "kinetic_energy": "Y 73%, S 25%"}, {"frequency_cm-1": 81, "symmetry": "Ag", "relative_intensity": null, "raman_active": true, "kinetic_energy": "Zn 63%, S 23%", "motion": "shifts ZnS₄ groups"}, {"frequency_cm-1": 82, "symmetry": "B1g", "relative_intensity": null, "raman_active": true, "kinetic_energy": "Zn 69%, S 21%"}, {"frequency_cm-1": 91, "symmetry": "B1u (∥ c)", "relative_intensity": 0, "raman_active": false, "kinetic_energy": "Y 79%, S 17%"}, {"frequency_cm-1": 94, "symmetry": "Au", "relative_intensity": null, "raman_active": false, "kinetic_energy": "Y 64%, Zn 22%"}, {"frequency_cm-1": 97, "symmetry": "B3u (∥ a)", "relative_intensity": 1, "raman_active": false, "kinetic_energy": "Zn 51%, Y 34%, S 15%"}, {"frequency_cm-1": 99, "symmetry": "B2u (∥ b)", "relative_intensity": 4, "raman_active": false, "kinetic_energy": "Y 73%, S 16%"}, {"frequency_cm-1": 102, "symmetry": "B3u (∥ a)", "relative_intensity": 0, "raman_active": false, "kinetic_energy": "Y 64%, Zn 22%"}, {"frequency_cm-1": 106, "symmetry": "B3g", "relative_intensity": null, "raman_active": true, "kinetic_energy": "Zn 56%, Y 25%, S 19%"}, {"frequency_cm-1": 108, "symmetry": "B1u (∥ c)", "relative_intensity": 1, "raman_active": false, "kinetic_energy": "Y 65%, S 18%, Zn 17%"}, {"frequency_cm-1": 115, "symmetry": "B2g", "relative_intensity": null, "raman_active": true, "kinetic_energy": "Zn 39%, Y 32%, S 28%"}, {"frequency_cm-1": 117, "symmetry": "B1u (∥ c)", "relative_intensity": 0, "raman_active": false, "kinetic_energy": "Y 75%, S 21%"}, {"frequency_cm-1": 123, "symmetry": "Ag", "relative_intensity": null, "raman_active": true, "kinetic_energy": "Y 48%, Zn 34%, S 18%"}, {"frequency_cm-1": 131, "symmetry": "B2u (∥ b)", "relative_intensity": 1, "raman_active": false, "kinetic_energy": "Y 53%, Zn 26%, S 21%"}, {"frequency_cm-1": 145, "symmetry": "B2g", "relative_intensity": null, "raman_active": true, "kinetic_energy": "Y 54%, S 26%, Zn 21%"}, {"frequency_cm-1": 151, "symmetry": "Ag", "relative_intensity": null, "raman_active": true, "kinetic_energy": "Y 40%, Zn 35%, S 25%"}, {"frequency_cm-1": 157, "symmetry": "B1g", "relative_intensity": null, "raman_active": true, "kinetic_energy": "Y 76%, S 21%"}, {"frequency_cm-1": 168, "symmetry": "B2g", "relative_intensity": null, "raman_active": true, "kinetic_energy": "Y 65%, Zn 22%"}, {"frequency_cm-1": 176, "symmetry": "B1u (∥ c)", "relative_intensity": 8, "raman_active": false, "kinetic_energy": "Y 44%, Zn 35%, S 21%"}, {"frequency_cm-1": 179, "symmetry": "B3u (∥ a)", "relative_intensity": 17, "raman_active": false, "kinetic_energy": "Y 58%, S 38%"}, {"frequency_cm-1": 186, "symmetry": "B3u (∥ a)", "relative_intensity": 35, "raman_active": false, "kinetic_energy": "Y 83%"}, {"frequency_cm-1": 187, "symmetry": "Au", "relative_intensity": null, "raman_active": false, "kinetic_energy": "Y 79%, S 17%"}, {"frequency_cm-1": 190, "symmetry": "B3g", "relative_intensity": null, "raman_active": true, "kinetic_energy": "S 92%", "motion": "turns ZnS₄ groups"}, {"frequency_cm-1": 200, "symmetry": "B2u (∥ b)", "relative_intensity": 32, "raman_active": false, "kinetic_energy": "S 75%, Y 24%", "motion": "turns ZnS₄ groups"}, {"frequency_cm-1": 201, "symmetry": "B1g", "relative_intensity": null, "raman_active": true, "kinetic_energy": "S 95%", "motion": "turns ZnS₄ groups"}, {"frequency_cm-1": 202, "symmetry": "Au", "relative_intensity": null, "raman_active": false, "kinetic_energy": "S 72%, Y 26%", "motion": "stretches Y–S"}, {"frequency_cm-1": 205, "symmetry": "B1u (∥ c)", "relative_intensity": 13, "raman_active": false, "kinetic_energy": "Y 63%, S 32%"}, {"frequency_cm-1": 211, "symmetry": "Ag", "relative_intensity": null, "raman_active": true, "kinetic_energy": "S 83%", "motion": "bends ZnS₄ groups"}, {"frequency_cm-1": 211, "symmetry": "B3u (∥ a)", "relative_intensity": 1, "raman_active": false, "kinetic_energy": "Y 56%, Zn 25%, S 19%"}, {"frequency_cm-1": 213, "symmetry": "B3g", "relative_intensity": null, "raman_active": true, "kinetic_energy": "S 100%", "motion": "bends ZnS₄ groups"}, {"frequency_cm-1": 213, "symmetry": "Ag", "relative_intensity": null, "raman_active": true, "kinetic_energy": "S 82%, Zn 17%"}, {"frequency_cm-1": 214, "symmetry": "B2g", "relative_intensity": null, "raman_active": true, "kinetic_energy": "S 93%", "motion": "stretches Y–S"}, {"frequency_cm-1": 214, "symmetry": "B2u (∥ b)", "relative_intensity": 100, "raman_active": false, "kinetic_energy": "S 63%, Y 31%", "motion": "stretches Y–S"}, {"frequency_cm-1": 214, "symmetry": "B1g", "relative_intensity": null, "raman_active": true, "kinetic_energy": "S 92%", "motion": "bends ZnS₄ groups"}, {"frequency_cm-1": 216, "symmetry": "Au", "relative_intensity": null, "raman_active": false, "kinetic_energy": "S 73%, Zn 17%"}, {"frequency_cm-1": 216, "symmetry": "B3u (∥ a)", "relative_intensity": 64, "raman_active": false, "kinetic_energy": "Y 44%, S 43%"}, {"frequency_cm-1": 219, "symmetry": "B2g", "relative_intensity": null, "raman_active": true, "kinetic_energy": "S 81%, Zn 18%", "motion": "stretches Zn–S antisymmetrically"}, {"frequency_cm-1": 221, "symmetry": "B1u (∥ c)", "relative_intensity": 4, "raman_active": false, "kinetic_energy": "S 82%"}, {"frequency_cm-1": 222, "symmetry": "Au", "relative_intensity": null, "raman_active": false, "kinetic_energy": "S 75%, Y 25%", "motion": "stretches Y–S"}, {"frequency_cm-1": 224, "symmetry": "B1u (∥ c)", "relative_intensity": 15, "raman_active": false, "kinetic_energy": "S 70%, Y 17%", "motion": "bends ZnS₄ groups"}, {"frequency_cm-1": 224, "symmetry": "B1g", "relative_intensity": null, "raman_active": true, "kinetic_energy": "S 89%"}, {"frequency_cm-1": 227, "symmetry": "B1u (∥ c)", "relative_intensity": 57, "raman_active": false, "kinetic_energy": "S 65%, Y 24%", "motion": "stretches Y–S"}, {"frequency_cm-1": 227, "symmetry": "B3u (∥ a)", "relative_intensity": 23, "raman_active": false, "kinetic_energy": "S 78%, Y 21%", "motion": "stretches Y–S"}, {"frequency_cm-1": 229, "symmetry": "B2u (∥ b)", "relative_intensity": 9, "raman_active": false, "kinetic_energy": "S 83%"}, {"frequency_cm-1": 231, "symmetry": "B3u (∥ a)", "relative_intensity": 2, "raman_active": false, "kinetic_energy": "S 77%, Y 15%", "motion": "stretches Y–S"}, {"frequency_cm-1": 232, "symmetry": "B3g", "relative_intensity": null, "raman_active": true, "kinetic_energy": "S 84%", "motion": "stretches Zn–S antisymmetrically"}, {"frequency_cm-1": 236, "symmetry": "Au", "relative_intensity": null, "raman_active": false, "kinetic_energy": "S 84%, Y 16%", "motion": "turns ZnS₄ groups"}, {"frequency_cm-1": 238, "symmetry": "B2u (∥ b)", "relative_intensity": 0, "raman_active": false, "kinetic_energy": "S 81%, Y 19%", "motion": "stretches Y–S"}, {"frequency_cm-1": 238, "symmetry": "Ag", "relative_intensity": null, "raman_active": true, "kinetic_energy": "S 77%, Zn 22%"}, {"frequency_cm-1": 246, "symmetry": "B3u (∥ a)", "relative_intensity": 1, "raman_active": false, "kinetic_energy": "S 72%, Zn 18%"}, {"frequency_cm-1": 247, "symmetry": "Ag", "relative_intensity": null, "raman_active": true, "kinetic_energy": "S 89%", "motion": "bends ZnS₄ groups"}, {"frequency_cm-1": 251, "symmetry": "B3g", "relative_intensity": null, "raman_active": true, "kinetic_energy": "S 88%", "motion": "stretches Y–S"}, {"frequency_cm-1": 252, "symmetry": "B1u (∥ c)", "relative_intensity": 16, "raman_active": false, "kinetic_energy": "S 65%, Y 30%", "motion": "stretches Y–S"}, {"frequency_cm-1": 252, "symmetry": "B2g", "relative_intensity": null, "raman_active": true, "kinetic_energy": "S 80%, Zn 20%"}, {"frequency_cm-1": 266, "symmetry": "B1g", "relative_intensity": null, "raman_active": true, "kinetic_energy": "S 88%", "motion": "stretches Y–S"}, {"frequency_cm-1": 272, "symmetry": "B2g", "relative_intensity": null, "raman_active": true, "kinetic_energy": "S 84%", "motion": "stretches Y–S"}, {"frequency_cm-1": 276, "symmetry": "B2u (∥ b)", "relative_intensity": 30, "raman_active": false, "kinetic_energy": "S 83%", "motion": "stretches Y–S"}, {"frequency_cm-1": 287, "symmetry": "Au", "relative_intensity": null, "raman_active": false, "kinetic_energy": "S 84%", "motion": "stretches Y–S"}, {"frequency_cm-1": 287, "symmetry": "B3g", "relative_intensity": null, "raman_active": true, "kinetic_energy": "S 96%", "motion": "stretches Y–S"}, {"frequency_cm-1": 288, "symmetry": "Ag", "relative_intensity": null, "raman_active": true, "kinetic_energy": "S 92%", "motion": "stretches Y–S"}, {"frequency_cm-1": 288, "symmetry": "B1g", "relative_intensity": null, "raman_active": true, "kinetic_energy": "S 95%", "motion": "stretches Y–S"}, {"frequency_cm-1": 300, "symmetry": "B2g", "relative_intensity": null, "raman_active": true, "kinetic_energy": "S 91%", "motion": "stretches Y–S"}, {"frequency_cm-1": 312, "symmetry": "B1u (∥ c)", "relative_intensity": 28, "raman_active": false, "kinetic_energy": "S 89%", "motion": "stretches Zn–S"}, {"frequency_cm-1": 313, "symmetry": "B3u (∥ a)", "relative_intensity": 14, "raman_active": false, "kinetic_energy": "S 91%", "motion": "stretches Y–S"}, {"frequency_cm-1": 322, "symmetry": "Ag", "relative_intensity": null, "raman_active": true, "kinetic_energy": "S 99%", "motion": "stretches Zn–S symmetrically"}, {"frequency_cm-1": 328, "symmetry": "B3u (∥ a)", "relative_intensity": 7, "raman_active": false, "kinetic_energy": "S 88%", "motion": "stretches Y–S"}, {"frequency_cm-1": 331, "symmetry": "B2g", "relative_intensity": null, "raman_active": true, "kinetic_energy": "S 91%", "motion": "stretches Zn–S"}, {"frequency_cm-1": 340, "symmetry": "B1u (∥ c)", "relative_intensity": 1, "raman_active": false, "kinetic_energy": "S 86%", "motion": "stretches Zn–S antisymmetrically"}, {"frequency_cm-1": 344, "symmetry": "B3u (∥ a)", "relative_intensity": 2, "raman_active": false, "kinetic_energy": "S 88%", "motion": "stretches Zn–S antisymmetrically"}, {"frequency_cm-1": 348, "symmetry": "B1u (∥ c)", "relative_intensity": 15, "raman_active": false, "kinetic_energy": "S 79%", "motion": "stretches Zn–S antisymmetrically"}, {"frequency_cm-1": 354, "symmetry": "Ag", "relative_intensity": null, "raman_active": true, "kinetic_energy": "S 90%", "motion": "stretches Zn–S antisymmetrically"}, {"frequency_cm-1": 365, "symmetry": "B2g", "relative_intensity": null, "raman_active": true, "kinetic_energy": "S 92%", "motion": "stretches Y–S"}]}, "structure": {"cell": {"a": 13.518, "b": 7.892, "c": 6.306}, "sites": [["Y", "4a", 0, 0, 0], ["Y", "4c", 0.2336, 0.25, 0.4947], ["Zn", "4c", 0.4081, 0.25, 0.912], ["S", "4c", 0.0687, 0.25, 0.7414], ["S", "4c", 0.4096, 0.25, 0.2738], ["S", "8d", 0.1679, 0.5158, 0.2463]], "relaxed_in": "r²SCAN", "starting_structure": "a calculated one from the Materials Project"}, "ground_state": {"method": "r²SCAN", "program": "dft", "energy_above_hull_meV_per_atom": 17, "magnetic_order": "none"}, "notes_on_the_results": {"notes": ["The Born charges, as means over directions and each element's atoms, are 3.93 for Y, 1.89 for Zn and −2.44 for S. A line's dipole needn't follow from the mean Born charges, since their principal values run from 3.12 to 4.69 for Y and from −3.30 to −1.81 for S.", "The remaining notes are on the crystal's structure and ground state.", "Learned potentials relaxed some other structures of this formula and put them higher, and DFT didn't calculate them, so one may still be lower."]}, "run_times": {"this_property": ["r²SCAN DFPT Γ-point phonons, permittivity and Born charges with their ground state (28 atoms, 24 k-points, further k-points of its own for the field's response): 6.5 min on 16 vCPUs (AMD EPYC)."]}}